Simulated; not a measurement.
{"formula": "Bi2O2(TeO3)", "space_group": "Aem2", "property": "lattice thermal conductivity", "of": {"temperature_K": 600}, "method": {"name": "the phonons' Boltzmann equation with three-phonon, four-phonon and isotope scattering, and wave-like tunnelling between branches, on forces from r²SCAN+rVV10", "program": "The DFT code, phono3py 4.13 and FourPhonon 1.3, with our own scripts for the force constants", "known_error": "In our tests near 300 K, some in PBEsol, crystals that were too anharmonic for this method or had imaginary modes came out at 0.3 to 4 times the measured value."}, "notes": ["An element's sites are numbered in the order in which the structure lists them.", "Wavevectors q are in the reciprocal axes of the conventional cell.", "The vibrations are calculated without spin–orbit coupling, which can shift them with such heavy atoms.", "The remaining notes are on the crystal's structure and ground state.", "Without spin–orbit coupling, a wide gap in r²SCAN+rVV10 of an oxide of Bi is typically within about 10% of the measured edge of absorption."], "caution": "Some of these results are doubtful; see the notes after them.", "values": {"conductivity_W_per_m_K": null}, "structure": {"cell": {"a": 11.542, "b": 16.442, "c": 5.497}, "sites": [["Bi", "4c", 0.1208, 0.25, 0], ["Bi", "4c", 0.3763, 0.25, 0.4822], ["Bi", "8d", 0.1088, 0.085, 0.4682], ["Te", "8d", 0.3685, 0.0797, 0.9602], ["O", "4a", 0, 0, 0.2671], ["O", "4c", 0.2095, 0.25, 0.3492], ["O", "8d", 0.0186, 0.1606, 0.1884], ["O", "8d", 0.2349, 0.0454, 0.1216], ["O", "8d", 0.2965, 0.1593, 0.7682], ["O", "8d", 0.4336, 0.1449, 0.2061]], "relaxed_in": "r²SCAN+rVV10", "starting_structure": "a measured one from the Crystallography Open Database"}, "ground_state": {"method": "r²SCAN+rVV10", "program": "dft", "energy_above_hull_meV_per_atom": 0, "magnetic_order": "none"}, "notes_on_the_results": {"notes": ["The conductivity isn't settled, since at 600 K the calculated widths of its phonons are on average 15.3% of their frequencies, counting none as over 100%, and we trust this perturbation theory only up to 8%. Without four-phonon scattering, whose calculated rates are unsure once they are so high, the mean width would be 9.0%. The fitted force constants give no imaginary phonon.", "Much of the heat would pass by tunnelling between modes, which this method overestimates in a crystal of weakly bound layers, chains or molecules. The solution itself came to 0.69 W/(m K), as a mean over directions. That and the figures below may be far off, and count as no values. In our tests, crystals that were too anharmonic mostly came out at 0.4 to 0.9 times their measured conductivities, but CuI at 4 times. The force constants were fitted to the forces in 70 randomly displaced supercells, with Born charges found by perturbation theory with r²SCAN.", "By direction, the solution came to 0.56 W/(m K) along a, 0.74 along b and 0.77 along c. The lowest isn't settled, since much of it is tunnelling between modes, which this method overestimates across weakly bound layers or chains.", "The heat capacity is 2.40 MJ/(m³ K). In displacements as large as classical thermal motion's, the cubic forces are 23% of the harmonic ones. The strongest bonds set that figure, which says little of a loosely held atom. Over all the modes, most of which carry little heat, the phonons' widths are on average 15.3% of their frequencies, and would be 9.0% without four-phonon scattering. Four-phonon collisions make 35% of the scattering of those that carry the heat.", "Half of the heat is carried by phonons below 41 cm⁻¹, and nine tenths below 501, in a spectrum that reaches 766. Half is carried by free paths of over 0.96 nm, in modes that hold 1.2% of the heat capacity. Half is carried by phonons that are faster than 1.6 km/s, and half by those that live longer than 0.88 ps. These medians follow whichever modes still carry the heat, so more scattering can raise them.", "By frequency, in steps of 100 cm⁻¹ from zero, the shares of the heat are 62, 7, 4, 7, 10, 4 and 4%, with 2% above 700. By branch, counted from the lowest at each wavevector, the first 6 carry 20, 19, 12, 2, 1 and 1%, and the other 90 together 44%.", "These are the 8 modes with the largest shares of the heat on this mesh of 162 wavevectors, each with its number of equivalent wavevectors, its frequency, speed and lifetime, and their joint share: branch 3 at q = (0, 1/3, 0), ×2, 22 cm⁻¹, 3.0 km/s, 7.9 ps, 6.4%; branch 1 at q = (0, 1/3, 0), ×2, 13 cm⁻¹, 1.9 km/s, 11 ps, 3.6%; branch 1 at q = (0, 0, 1/9), ×2, 12 cm⁻¹, 1.8 km/s, 12 ps, 3.5%; branch 1 at q = (0, 1/3, 1/9), ×4, 18 cm⁻¹, 1.7 km/s, 7.1 ps, 3.4%; branch 2 at q = (0, 1/3, 0), ×2, 15 cm⁻¹, 2.1 km/s, 6.9 ps, 2.8%; branch 2 at q = (1/3, 1/3, 0), ×4, 22 cm⁻¹, 1.8 km/s, 3.8 ps, 2.6%; branch 2 at q = (1/3, 0, 1/9), ×4, 22 cm⁻¹, 1.7 km/s, 3.5 ps, 2.4%; branch 1 at q = (1/3, 1/3, 0), ×4, 21 cm⁻¹, 1.6 km/s, 4.4 ps, 2.3%. The modes nearest Γ also stand for the longer waves that the mesh misses, so their shares, and those of the lowest frequencies, depend on the mesh. The four-phonon rates are sampled at random, so the lifetime and share of a mode that is scattered mostly that way can be far off.", "It would be 19% higher without four-phonon scattering, the same with one isotope of each element, and the same by relaxation times, which treat every collision as resisting the flow. Tunnelling between modes gives 77% of it, or 0.53 W/(m K), which is left out of the shares of the heat above. Our own correction for the longest sound waves, which phono3py's mesh samples poorly, gives 3% of the conductivity. In grains of 100 nm, whose walls scatter every phonon, it is 0.68 W/(m K), or 99% as much. Of the heat in those grains, tunnelling aside, half is carried below 43 cm⁻¹ and nine tenths below 520, and the lowest three branches carry 48%. Tunnelling isn't calculated again for the mean values without four-phonon scattering, with one isotope of each element and in grains, but is held at 0.53 W/(m K).", "By the fitted force constants, the lowest optical mode at Γ is 31 cm⁻¹, with 71% of its kinetic energy on Bi (53% on Bi3 and 16% on Bi2), 18% on O and 11% on Te; and the lowest mode of the waves that double the cell, at q = (1/2, 0, 0), is 20 cm⁻¹, moving the atoms mostly along c, with 76% of its kinetic energy on Bi (46% on Bi3 and 21% on Bi1), 13% on Te and 11% on O. Under 40 cm⁻¹ the fit can be off by tens of cm⁻¹, and can hide a weak instability.", "At 600 K its phonons are strongly damped. Heat then also shifts their frequencies, which is left out, and can change the value by a third or more.", "A separate calculation of its harmonic spectrum, by frozen waves, found no imaginary mode at its own wavevectors."]}, "run_times": {"this_property": ["Drawing of randomly displaced supercells: 8 s on 4 vCPUs (Intel Xeon).", "r²SCAN+rVV10 single point, 74 runs: from 12 s (96 atoms, 2 k-points) to 1.7 min (160 atoms, 6 k-points) on 16 vCPUs (AMD EPYC), summing to 44 min.", "r²SCAN DFPT permittivity and Born charges with their ground state (32 atoms, 45 k-points, further k-points of its own for the field's response): 54 s on 16 vCPUs (AMD EPYC).", "phono3py and FourPhonon, phonon Boltzmann transport with three-phonon scattering and randomly sampled four-phonon processes, after a fit of force constants to given forces (32 atoms, 162 three-phonon q-points): 12 min on 16 vCPUs (AMD EPYC).", "Together these used 15 vCPU-hours."]}}